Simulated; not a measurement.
{"formula": "C14H17IO3", "space_group": "P-1", "property": "relaxed structure and formation energy", "method": {"name": "r²SCAN+rVV10", "program": "dft", "known_error": "On molecular and organic crystals with hydrogen in our tests, none with a Hubbard U, it put 14 formation energies 0.1 eV per atom below their measured enthalpies, and made volumes 5% too small, on average. Its competing phases and elements may have used any of our builds. Put on one zero, their energies agreed within 0.13 meV per atom in nine of ten, but about one magnetic run in fifty ended in another state."}, "notes": ["The values with spin–orbit coupling rest on a further run, with no atom moved. All the others leave it out.", "The hull is built from a list of measured and predicted phases of these elements, in the same method. Most of those were relaxed by a learned potential and then loosely by DFT, which in a few left the potential's cell as it was.", "The formation energy leaves out zero-point energy, which matters with so much hydrogen.", "The cohesive energy is relative to free atoms, and not to free molecules.", "An organic compound can lie far above the hull and still keep, since its bonds change only over high barriers.", "The groups are judged by their atoms' distances, and leave out bonds to metals.", "A label such as C1 counts that element's sites, in the structure's order.", "The formation energy is relative to graphite, H₂ molecules, O₂ molecules and solid I₂.", "Our list of phases has no other structure of this formula, so none was compared.", "In a crystal of molecules, the gap in r²SCAN+rVV10 was typically 35 to 45% narrower than by G₀W₀ in our tests."], "values": {"formation_energy_eV_per_atom": -0.185, "energy_above_hull_meV_per_atom": 197, "cohesive_energy_eV_per_atom": 4.69, "band_gap_eV": 4.02, "gap_is_direct": true, "least_direct_gap_eV": 4.02, "density_g_per_cm3": 1.76, "volume_Å3_per_atom": 9.72, "magnetic_order": "none", "formation_energy_with_spin_orbit_eV_per_atom": -0.185, "band_gap_with_spin_orbit_eV": 4.0, "least_direct_gap_with_spin_orbit_eV": 4.0, "covalent_groups_of_non_metals_per_formula_unit": {"C14H17IO3": 1}, "dimensions_of_bonding": 0, "is_polar": false, "nearest_neighbours_Å": {"C–H": 1.08, "C–O": 1.21, "C–C": 1.34, "C–I": 2.11}, "neighbours": {"C1, C4 and C13": "3 H at 1.09 to 1.10 Å and 1 C at 1.49 to 1.54 Å", "C2, C3, C5, C9 and C10": "1 H at 1.08 to 1.09 Å and 2 C at 1.39 Å (C–C–C 119 to 121°)", "C6": "4 C (3 at 1.53 and 1 at 1.54 Å)", "C7": "1 O at 1.38 Å and 2 C at 1.39 Å", "C8": "2 O at 1.21 and 1.34 Å (123° apart) and 1 C at 1.53 Å", "C11": "2 C at 1.34 and 1.53 Å and 1 O at 1.38 Å", "C12": "3 H at 1.09 Å and 1 O at 1.44 Å", "C14": "2 C at 1.34 and 1.49 Å (127° apart) and 1 I at 2.11 Å", "H1, H2, H3, H4, H5, H6, H7, H8, H9, H10, H11, H12, H13, H14, H15, H16 and H17": "1 C at 1.08 to 1.10 Å", "O1 and O3": "2 C at 1.34 to 1.44 Å (116 to 120° apart)", "O2": "1 C at 1.21 Å", "I": "1 C at 2.11 Å"}, "lowest_mixture_of_other_formulas": [{"formula": "CH4", "space_group": "I-43m", "share_of_atoms": 0.357, "formation_energy_eV_per_atom": -0.258, "structure_is_from": "the Materials Project"}, {"formula": "C", "share_of_atoms": 0.329}, {"formula": "(H3O)I·2H2O", "space_group": "Cc", "share_of_atoms": 0.314, "formation_energy_eV_per_atom": -0.923, "structure_is_by_analogy": true}], "energy_above_that_mixture_meV_per_atom": 197}, "structure": {"cell": {"a": 8.299, "b": 8.906, "c": 10.373, "alpha": 77.6, "beta": 65.44, "gamma": 82.75}, "sites": [["C", "2i", 0.0001, 0.1862, 0.3795], ["C", "2i", 0.0667, 0.2687, 0.7981], ["C", "2i", 0.0867, 0.3434, 0.6605], ["C", "2i", 0.1471, 0.3137, 0.1227], ["C", "2i", 0.1599, 0.1307, 0.8188], ["C", "2i", 0.1796, 0.2142, 0.2503], ["C", "2i", 0.2029, 0.2792, 0.5423], ["C", "2i", 0.2549, 0.0558, 0.2132], ["C", "2i", 0.2738, 0.0681, 0.6993], ["C", "2i", 0.2972, 0.1416, 0.5604], ["C", "2i", 0.3027, 0.294, 0.2885], ["C", "2i", 0.3649, 0.814, 0.2933], ["C", "2i", 0.4191, 0.7328, 0.9349], ["C", "2i", 0.4741, 0.3172, 0.2057], ["H", "2i", 0.0228, 0.6811, 0.1097], ["H", "2i", 0.0162, 0.1227, 0.4757], ["H", "2i", 0.0124, 0.449, 0.6425], ["H", "2i", 0.0813, 0.8793, 0.6466], ["H", "2i", 0.07, 0.7044, 0.5973], ["H", "2i", 0.0507, 0.2606, 0.1021], ["H", "2i", 0.093, 0.4269, 0.1483], ["H", "2i", 0.1463, 0.0745, 0.9261], ["H", "2i", 0.2678, 0.3282, 0.0246], ["H", "2i", 0.2622, 0.7542, 0.2871], ["H", "2i", 0.2981, 0.7971, 0.9348], ["H", "2i", 0.3477, 0.9608, 0.7132], ["H", "2i", 0.3845, 0.0917, 0.4677], ["H", "2i", 0.3935, 0.7603, 0.3863], ["H", "2i", 0.3784, 0.633, 0.0222], ["H", "2i", 0.4851, 0.8157, 0.1949], ["H", "2i", 0.4912, 0.8066, 0.9618], ["O", "2i", 0.2182, 0.3616, 0.4093], ["O", "2i", 0.2626, 0.0104, 0.1088], ["O", "2i", 0.3035, 0.9693, 0.3144], ["I", "2i", 0.3833, 0.5597, 0.7259]], "relaxed_in": "r²SCAN+rVV10", "before_relaxation": {"source": "a measured one from the Crystallography Open Database", "space_group": "P-1", "cell": {"a": 8.431, "b": 8.981, "c": 10.487, "alpha": 77.69, "beta": 66.81, "gamma": 83.17}, "sites": [["C", "2i", 0.005, 0.188, 0.3671], ["C", "2i", 0.0698, 0.2648, 0.7872], ["C", "2i", 0.0896, 0.3396, 0.651], ["C", "2i", 0.148, 0.3195, 0.1184], ["C", "2i", 0.1633, 0.131, 0.8079], ["C", "2i", 0.1799, 0.2181, 0.2443], ["C", "2i", 0.2029, 0.2791, 0.5367], ["C", "2i", 0.2536, 0.062, 0.2071], ["C", "2i", 0.2767, 0.0713, 0.6918], ["C", "2i", 0.2974, 0.1452, 0.5555], ["C", "2i", 0.3003, 0.296, 0.2855], ["C", "2i", 0.3592, 0.8208, 0.2888], ["C", "2i", 0.4249, 0.7285, 0.929], ["C", "2i", 0.467, 0.3198, 0.209], ["H", "2i", 0.0072, 0.695, 0.1354], ["H", "2i", 0.0239, 0.1403, 0.4512], ["H", "2i", 0.027, 0.4299, 0.6374], ["H", "2i", 0.0588, 0.8782, 0.6544], ["H", "2i", 0.0596, 0.7174, 0.6185], ["H", "2i", 0.0753, 0.2686, 0.0915], ["H", "2i", 0.0926, 0.4144, 0.144], ["H", "2i", 0.1508, 0.0818, 0.8986], ["H", "2i", 0.2564, 0.3388, 0.0405], ["H", "2i", 0.2713, 0.7697, 0.2798], ["H", "2i", 0.3205, 0.7794, 0.9233], ["H", "2i", 0.3391, 0.9808, 0.7051], ["H", "2i", 0.3738, 0.105, 0.4779], ["H", "2i", 0.3852, 0.7663, 0.368], ["H", "2i", 0.3966, 0.6404, 0.003], ["H", "2i", 0.4614, 0.8242, 0.2044], ["H", "2i", 0.4877, 0.7967, 0.9492], ["O", "2i", 0.2166, 0.3625, 0.4048], ["O", "2i", 0.2635, 0.0188, 0.1035], ["O", "2i", 0.2988, 0.9749, 0.3091], ["I", "2i", 0.3964, 0.5581, 0.7184]]}}, "measured": ["Measured at 123 K: a = 8.431 Å, b = 8.981 Å, c = 10.487 Å, α = 77.69°, β = 66.81° and γ = 83.17° (Kang et al., The Journal of organic chemistry, 2019; COD 4034525). The relaxed volume is 4.5% smaller. In the measured cell, the relaxed fractional coordinates put every atom but H within 0.12 Å of its measured place, and every H within 0.30 Å. A measured place of H is often rough, above all where it was found with X-rays, which hardly see H and put it too near the atom that it is bonded to."], "notes_on_the_results": {"notes": ["DFT reaches this structure both by itself and after a learned potential has taken the relaxation's first steps. No distortion of lower symmetry was looked for, except any that an order of spins or orbitals brings, so the crystal may be unstable against one.", "The strongest bonds, judged by their lengths, form separate C₁₄H₁₇O₃I groups, and the shortest contact between those is H–H at 2.16 Å. Between atoms other than H it is C–O at 3.20 Å.", "No moments survive from a start with parallel spins.", "The band gap is direct, at a point near k = (0.47, 0.26, 0.22). The valence bands are as high at the zone-boundary point k = (0.5, 0.5, 0.5), to within 0.01 eV. Here k is in the reciprocal axes of the conventional cell."]}, "run_times": {"relaxation_and_ground_state": ["The learned potential PET-MAD, first guess at the structure, which DFT may not use (70 atoms): 83 s on 4 vCPUs (AMD EPYC).", "r²SCAN+rVV10 single point, 3 runs (70 atoms): from 6 s (12 k-points) to 35 s (18 k-points, spin-polarised) on 16 vCPUs, summing to 70 s.", "r²SCAN+rVV10 relaxation, 3 runs (70 atoms): from 26 s (72 k-points, 2 steps) to 49 s (18 k-points, 16 steps) on 16 vCPUs (AMD EPYC), summing to 1.8 min.", "r²SCAN+rVV10 single point with band energies, 2 runs (70 atoms, 18 k-points): 16 s (bands at 47 k-points) and 79 s (bands at 70 k-points) on 16 vCPUs.", "r²SCAN+rVV10+SOC single point with band energies (70 atoms, 12 k-points, bands at 16 k-points): 51 s on 16 vCPUs (Intel Xeon).", "Together these used 92 vCPU-minutes."]}}